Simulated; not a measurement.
{"step": "Si• + H₂ → Si–H + H", "site": "a dangling bond on Si, backed by two Si and one Ge (a centre of the Pb family)", "place": "0.9 Å into the Si₀.₇₅Ge₀.₂₅ from interface 1, strained Si₀.₇₅Ge₀.₂₅(001) under SiO₂", "stack": "SiO₂ on strained Si₀.₇₅Ge₀.₂₅(001)", "series": ["a molecule that passivates one dangling bond and frees an H atom (at H106, a dangling bond on Si, backed by two Si and one Ge (a centre of the Pb family)) in a stack of SiO₂ on strained Si₀.₇₅Ge₀.₂₅(001), by the molecule", "the step X• + H₂ → X–H + H (X is the site's own atom), at the dangling bonds in a stack of SiO₂ on strained Si₀.₇₅Ge₀.₂₅(001)", "X• + H₂ → X–H + H (X is the site's own atom), at the dangling bond that H106 leaves in a stack of SiO₂ on Si(001) (model 3), and in stacks of the same bonding, by the channel's share of Ge"], "model": "The clean cell has 208 atoms and is 10.9 × 10.9 Å in the plane. It repeats 18 Å of Si₀.₇₅Ge₀.₂₅ and 12 Å of amorphous SiO₂, with no vacuum. In the plane the Si₀.₇₅Ge₀.₂₅ has r²SCAN's lattice constant of Si (a = 5.444 Å). The alloy is ordered, but its atoms that bond to the film's anions are all Si, and so are those that bear H. Its band edges are those of a 16-atom cell of another order, which in r²SCAN lay within 0.06 eV (about 10% of the gap) of the mean of six random 64-atom ones. The film is one small, fully bonded network of about 2.2 g/cm³, which stands in for the glass. The channel's atoms with one, two and three bonds to O number 2, 5 and 2 at interface 1, and 2, 5 and 0 at interface 2. The cell has the bonds of a model of SiO₂ on Si(001). That is one of 48 networks that were annealed by switching bonds under a model of springs, with six H atoms on chosen sorts of site. The learned potential PET-MAD relaxed the lowest, and r²SCAN chose among eight for a low energy, a clean gap, a small field in the channel and a usual density. The cell was aged until 47 anneals and pushes with PET-MAD proposed nothing that r²SCAN put 0.01 eV lower. r²SCAN then relaxed its atoms and its period. A real interface has many local structures, and this is only one. The disorder of so small a cell leaves a built-in field of about 0.5 V/nm in the film, in HSE06, which shifts its levels with depth. The alloy's order has two planes of pure Si and two of half Ge in turn, which a trend with depth will follow. The three planes beside interface 2 have no Ge.", "method": "Plane-wave PAW DFT in our DFT code, with waves that fade out about a cutoff of 510 eV and end at 561, the one k-point (¼, ¼, ¼) and 0.01 eV of Gaussian smearing. A model of springs sketched routes for this step, with its possible partners and the sides from which they meet. PET-MAD and another learned potential followed those, and proposed 5 routes. The meta-GGA r²SCAN took a single point at each one's top, and relaxed the ends of the lowest 4, with all atoms free in a fixed lattice. It ran a climbing-image nudged elastic band of five inner images on 4 of them, and the one with about the lowest top is given, with a preference for the named bonds and for low ends. That path dipped under an end, so it was run again from the dip. The screened hybrid HSE06 then relaxed that route's ends and band again. The values in the double range-separated hybrid HISS and the long-range corrected hybrid LC-ωPBE are single points on HSE06's structures. The values in r²SCAN+rVV10 and the GGA RPBE are single points on r²SCAN's structures. The periodic images of each stage's fitted dipole are removed by this study's own model of layered dielectrics. Every functional's start, top and end were solved with a search for lower electronic states. This is one step at one site of one model, and another mechanism can be lower. The energies have no vibrations, tunnelling or temperature.", "known_errors": "Against 10 measured activation energies of H₂'s reaction with dangling bonds and of the H's loss, with zero-point terms, HSE06 was 0.35 eV off on average (16% of their size). That missed our marks, but beat predicting no change between like cases. The others' mean misses were: HISS 0.36 eV (17%), r²SCAN 0.39 eV (18%). At the Si and Ge of a channel, its barriers counted from H₂ in the gas were on average 0.33 eV too low (21%), and its energies to free an H atom 0.48 eV too high (18%). Some of the measured barriers count from H₂ dissolved in the oxide, which could move that first error by 0.1 eV (6%) either way. Those are all in Si, SiGe, SiC or SiO₂, and no other material's, passivant's or step's energy was checked. In 162 cases drawn at random, a wider search from another seed found a top over 0.1 eV lower in r²SCAN for 11, by up to 1.05 eV (65% of its barrier). In 124 cases, VASP's r²SCAN barrier on the same structures differed by 0.01 eV on average (0.9%). A site alone was relaxed once from the clean stack's structure, with no search for lower forms. ", "notes": ["In HSE06 and r²SCAN the H that is given off ends bonded to Si90, and not as a free atom.", "In HSE06, HISS, LC-ωPBE, r²SCAN, r²SCAN+rVV10 and RPBE the end has spin or a change of bonds elsewhere in the stack. Its energy then depends on this thin cell, so no barrier or reaction energy uses it."], "conventions": "The reaction energy is the end's less the start's. Each is this route's own local minimum, with the reactants or the products side by side, and their lowest form can lie well under it. Atoms keep their numbers in the clean stack, but for added ones and the site's own H, which follow those, and z runs across the layers. Each near atom is given in one periodic image, so a bond may cross the cell's edge. An IAO charge is an atom's charge in our DFT code's intrinsic atomic orbitals.", "bonds_in_HSE06": {"broken": ["Si81–Si90", "H209–H210"], "formed": ["Si90–H210", "Si100–H209"]}, "barrier_eV": {"HSE06": 1.12, "HISS": 1.06, "LC-ωPBE": 0.99, "r²SCAN": 1.14, "r²SCAN+rVV10": 1.13, "RPBE": 1.28}, "eV over the neutral dangling bond alone and H₂ in the gas": {"start": {"HSE06": 0.13, "HISS": 0.09, "LC-ωPBE": 0.12, "r²SCAN": 0.07, "r²SCAN+rVV10": -0.03, "RPBE": 0.32}, "top": {"HSE06": 1.25, "HISS": 1.16, "LC-ωPBE": 1.11, "r²SCAN": 1.2, "r²SCAN+rVV10": 1.1, "RPBE": 1.6}}, "eV over the neutral passivated site alone and a free H atom": {"start": {"HSE06": -0.97, "HISS": -0.93, "LC-ωPBE": -0.83, "r²SCAN": -1.16, "r²SCAN+rVV10": -1.23, "RPBE": -1.01}, "top": {"HSE06": 0.15, "HISS": 0.14, "LC-ωPBE": 0.17, "r²SCAN": -0.03, "r²SCAN+rVV10": -0.1, "RPBE": 0.27}}, "reaction_energy_between_the_separated_parts_eV": {"HSE06": 1.09, "HISS": 1.02, "LC-ωPBE": 0.94, "r²SCAN": 1.23, "r²SCAN+rVV10": 1.2, "RPBE": 1.33}, "agreement_of_the_functionals": {"spread_of_the_barrier": "0.29 eV, or 26% of HSE06's barrier"}, "paths": {"HSE06": {"distance_along_it_angstrom": [0.0, 2.02, 3.18, 4.64, 6.81, 8.47, 10.47], "uncorrected_energy_eV": [0.0, 0.04, 0.05, 1.12, 0.75, 0.55, 0.05], "lengths_angstrom": {"Si81–Si90": [2.38, 2.38, 2.38, 2.38, 2.38, 2.47, 3.6], "Si90–H210": [5.93, 4.26, 4.32, 3.65, 2.97, 1.76, 1.49], "Si100–H209": [3.26, 3.25, 2.58, 1.49, 1.49, 1.49, 1.49], "H209–H210": [0.74, 0.75, 0.75, 1.95, 2.42, 3.38, 2.4]}}, "r²SCAN": {"distance_along_it_angstrom": [0.0, 1.89, 3.47, 5.01, 6.6, 8.12, 9.78], "uncorrected_energy_eV": [0.0, 0.06, 0.08, 1.14, 0.71, 0.38, 0.05], "lengths_angstrom": {"Si81–Si90": [2.39, 2.39, 2.38, 2.38, 2.38, 2.58, 3.61], "Si90–H210": [6.0, 4.41, 4.0, 3.37, 2.96, 1.57, 1.49], "Si100–H209": [3.28, 3.26, 2.62, 1.52, 1.49, 1.49, 1.49], "H209–H210": [0.74, 0.75, 0.74, 1.56, 2.47, 3.16, 2.41]}}}, "hydrogen's_vibrations_in_r²SCAN": {"moving_atoms_with_all_others_held": ["H209", "H210"], "harmonic_modes_per_cm": {"start": [153, 250, 275, 406, 452, 4397], "top": ["509i", 173, 403, 458, 620, 1926], "end": [591, 619, 724, 848, 2120, 2134], "H₂ in the gas": [4437]}, "zero_point_energy_to_add_eV": {"barrier": {"H": -0.146, "D": -0.103}, "top_over_H₂_in_the_gas": {"H": -0.05, "D": -0.04}, "reverse_barrier": {"H": -0.214, "D": -0.152}, "reaction_energy": {"H": 0.068, "D": 0.048}}}, "rates": {"about": "Estimates as (kT/h) exp(−barrier/kT), with any zero-point term above, and with no entropy or tunnelling. They are for atoms that already lie as at that end, so the supply of a reactant isn't in them. A barrier under 0.15 eV has none, nor has a path with no top between its ends, or an end that is held or that lies over a dip. The isotope ratio is from the harmonic partition functions of the modes above. An error of 0.1 eV is a factor of 18 at 125 °C, and of 6 at 400 °C.", "forward at 125 °C": {"log10_per_second": {"HSE06": 0.6, "HISS": 1.3, "LC-ωPBE": 2.2, "r²SCAN": 0.3, "r²SCAN+rVV10": 0.5, "RPBE": -1.4}, "spread_in_decades": 3.6, "rate_over_that_with_D_for_every_moving_H": 4.9}, "forward at 400 °C": {"log10_per_second": {"HSE06": 5.9, "HISS": 6.3, "LC-ωPBE": 6.8, "r²SCAN": 5.7, "r²SCAN+rVV10": 5.8, "RPBE": 4.7}, "spread_in_decades": 2.1, "rate_over_that_with_D_for_every_moving_H": 2.9}}, "electrons_in_HSE06": {"gap of Si₀.₇₅Ge₀.₂₅, eV": 0.91, "start": {"iao_charges": {"H209": 0.02, "H210": -0.01, "Si100": -0.05}, "hirshfeld_spins": {"Si100": 0.56}, "localised orbitals over the valence edge of Si₀.₇₅Ge₀.₂₅": [{"eV": 1.09, "spin": "down", "filling": 0.0, "largest_shares": {"Si100": 0.39}}]}, "top": {"iao_charges": {"H209": -0.07, "H210": 0.0, "Si100": 0.06}, "hirshfeld_spins": {"H210": 0.75}}, "end": {"iao_charges": {"H209": -0.07, "H210": -0.13, "Si100": 0.05}, "hirshfeld_spins": {"Si81": 0.47}}}, "ends_in_HSE06": {"start": [{"atom": "H209", "bonds_angstrom": {"H210": 0.745}}, {"atom": "H210", "bonds_angstrom": {"H209": 0.745}}, {"atom": "Si100", "bonds_angstrom": {"Si105": 2.3, "Si92": 2.305, "Ge93": 2.379}, "bond_angles_degrees": [100.8, 114.1, 115.3]}], "end": [{"atom": "H209", "bonds_angstrom": {"Si100": 1.489}}, {"atom": "H210", "bonds_angstrom": {"Si90": 1.491}}, {"atom": "Si100", "bonds_angstrom": {"H209": 1.489, "Si105": 2.308, "Si92": 2.316, "Ge93": 2.404}, "bond_angles_degrees": [101.2, 108.5, 109.4, 109.8, 112.5, 115.2]}]}, "near_atoms_in_HSE06_angstrom": {"start": {"H210": [-0.67, -2.69, 0.67], "H209": [-0.64, -2.02, 0.99], "O172": [1.29, -0.27, 2.01], "O108": [-1.01, 1.55, -1.58], "O197": [-3.02, 0.2, -0.21], "Si100": [0.67, -2.36, -1.98], "Si97": [-2.51, 0.93, -1.56], "O174": [2.6, -2.08, 0.45], "Si135": [2.3, -1.52, 1.94], "O203": [1.7, 2.91, -0.69], "O192": [-2.67, -1.12, 1.99], "O107": [-2.24, -0.24, -2.65], "Si138": [-3.32, 0.23, 1.37], "O188": [2.5, 2.04, 1.57], "Si90": [-0.3, 1.9, -3.08], "O171": [3.49, 0.96, -0.59], "Si123": [2.99, 2.34, 0.08], "Si105": [2.01, -3.37, -0.39], "Ge93": [2.27, -1.04, -3.14], "Si98": [0.88, 3.53, -1.95], "O206": [1.63, -2.74, 2.78], "Si101": [3.98, 0.1, -1.88], "Si82": [0.86, 0.35, -4.46], "O200": [1.45, -4.4, 0.76], "Si134": [-3.32, -2.48, 2.58], "Si117": [1.26, -4.26, 2.37], "Si92": [-0.51, -3.81, -3.33], "O204": [-3.18, -3.77, 1.62], "O190": [-2.23, -4.74, -0.59], "O183": [-0.26, -4.67, 2.72], "O145": [-2.59, -2.77, 3.99], "Si131": [-3.59, -4.27, 0.14], "Si81": [-1.76, 2.98, -4.62]}, "top, those over 0.1 Å from the start": {"H210": [0.0, 0.0, 0.0], "H209": [-0.31, -1.46, -1.25]}, "end, those over 0.1 Å from the start": {"H210": [1.04, 0.5, -1.42], "H209": [-0.29, -1.5, -1.27], "O108": [-1.15, 1.62, -1.34], "O197": [-3.19, 0.17, -0.27], "Si97": [-2.61, 0.98, -1.55], "O203": [1.91, 3.27, -0.45], "O107": [-2.25, -0.13, -2.68], "O188": [2.61, 1.94, 1.61], "Si90": [0.22, 1.42, -2.26], "O171": [3.51, 1.08, -0.67], "Si123": [3.12, 2.4, 0.17], "Si98": [0.99, 3.54, -1.77], "Si81": [-1.79, 3.02, -4.78]}}, "other_routes_in_r²SCAN": ["Its top lies 0.02 eV under the given one's, and in it Ge93–Si100 also breaks.", "Its top lies 0.01 eV over the given one's.", "Its top lies 0.02 eV over the given one's."], "run_times": ["r²SCAN relaxation in our DFT code (208 atoms): 37 s on 16 vCPUs (AMD EPYC).", "r²SCAN single point with a search for lower states in our DFT code, 5 runs (207 to 209 atoms): 97 to 181 s each on 16 vCPUs (AMD EPYC).", "sketches of the reaction's routes from a model of springs: 2 s on 2 vCPUs (AMD EPYC).", "searches for saddles and their ends with a learned potential, and not DFT (209 atoms): 63 s on one shared H100.", "r²SCAN single point in our DFT code, 5 runs (209 atoms): 46 to 62 s each on 16 vCPUs (AMD EPYC).", "r²SCAN relaxation of a reaction's end in our DFT code, 13 runs (207 to 209 atoms): 78 to 441 s each on 16 vCPUs (AMD EPYC).", "search of the reaction's routes with the learned potential PET-MAD (209 atoms): 696 s on 16 vCPUs (AMD EPYC).", "r²SCAN elastic band in our DFT code, 5 runs (209 atoms): 756 to 2,469 s each on 16 vCPUs (AMD EPYC).", "HSE06 relaxation in our DFT code (208 atoms): 221 s on 16 vCPUs (AMD EPYC).", "HSE06 single point with a search for lower states in our DFT code, 2 runs (207 to 208 atoms): 31 to 34 s each on one H100.", "HSE06 relaxation of a reaction's end in our DFT code (209 atoms): 21 s on one H100.", "HSE06 relaxation of a reaction's end in our DFT code, 2 runs (207 to 209 atoms): 16 s each on one H200.", "HSE06 elastic band in our DFT code (209 atoms): 251 s on one H200.", "HSE06 single point with a search for lower states in our DFT code, 3 runs (209 atoms): 30 to 42 s each on one H200.", "HISS single point with a search for lower states in our DFT code (209 atoms): 60 s on one H100.", "HISS single point with a search for lower states in our DFT code, 4 runs (207 to 209 atoms): 43 to 58 s each on one H200.", "RPBE single point with a search for lower states in our DFT code, 5 runs (207 to 209 atoms): 51 to 110 s each on 16 vCPUs (AMD EPYC).", "r²SCAN+rVV10 single point with a search for lower states in our DFT code, 5 runs (207 to 209 atoms): 75 to 243 s each on 16 vCPUs (AMD EPYC, Intel Xeon).", "LC-ωPBE single point with a search for lower states in our DFT code, 3 runs (208 to 209 atoms): 59 to 73 s each on one H200.", "LC-ωPBE single point with a search for lower states in our DFT code, 2 runs (207 to 209 atoms): 76 to 81 s each on one H100.", "r²SCAN displacements of hydrogen in our DFT code, 3 runs (209 atoms): 408 to 530 s each on 16 vCPUs (AMD EPYC)."]}